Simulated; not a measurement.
{"material": "amorphous Al₂O₃", "defect": "C in place of Al", "method": "These results are calculated by density functional theory, in the hybrid HSE06 unless a key names another functional. The film is modelled by 6 periodic cells, with no surface, which were chosen from 8 for a low energy and a wide gap. First the learned potential PET-MAD-S 1.6 quenched them from the melt at about 60 K/ps, with springs to keep hot anions from pairing. r²SCAN then aged each by keeping whichever of over 100 local disturbances lowered it, and r²SCAN+rVV10 relaxed it to zero stress. Plain r²SCAN then relaxed its atoms once more. Each site is a random Al atom of a cell. The film only relaxes about the defect, and isn't melted or annealed with it, so an impurity that was there during growth may be bonded otherwise. Our plane-wave PAW DFT code relaxed each charge at fixed volume and spin, first in r²SCAN (500 eV) from distorted starts and from the neighbouring charges' structures, and then in HSE06 (450 eV) from the best of those, at the k-point (¼, ¼, ¼), with Γ too for the band edges. Spin–orbit coupling and zero-point motion are left out. Charged cells have Kumagai and Oba's correction, and vertical levels that of Gake et al., both in our own code, with the film's dielectric constants from perturbation theory in r²SCAN, at Γ in one to three of its cells.", "known_error": "In our tests, mostly on vacancies, H and main-group guests in oxides and nitrides, a site's thermodynamic level in HSE06 moved by 0.05 eV in VASP at the same structures (root mean square), by 0.2 in a cell four times as large, and by 0.2 with 60% more starts, which moved a mean of six sites by 0.1. Most hardly moved, and a few by 1 eV or more. Those starts moved HSE06's vertical levels by 0.4 eV, and formation energies in both HSE06 and r²SCAN by 0.2, apart from two sites in Si₃N₄. Where we compared them, HSE06's gaps of such cells lay from about 1.5 eV under measured ones (SiO₂ and AlN) to about 1 over (Nb₂O₅), so whether a level near an edge is in a real film's gap isn't settled.", "check_against_measurements": "In HSE06, eleven vertical levels in amorphous oxides were 0.9 eV from measured absorption, photoemission and detrapping energies (root mean square), which misses our bar of 0.6, though an absorption also has the attraction that these leave out. The error in a change was 1.2 eV, against 2.1 for predicting none. HSE06's thermodynamic levels in two silicate glasses failed against redox potentials in melts: under 80% of pairs were in order, and changes were worse than predicting none. A melt compensates each charge and these cells don't, and the errors follow the defect's charge, by about 1 eV for each unit.", "definitions": "A level is the Fermi level at which two relaxed charges are equal in energy, whatever barrier lies between them. A vertical level keeps the atoms of its first charge, and has no attraction between electron and hole. Each method's edges are its own highest filled and lowest empty levels of the same cell with nothing added. They can be tail states, and they and the film's own traps can lie on the miscoordinated atoms that a fast quench leaves. U is the level at which a charge gains an electron less that at which it loses one. It is given only at sites where every carrier is on or beside the defect, and the spin on the C changes in both steps with no bond between anions made or broken, so its mean needn't be the difference of the mean levels. A carrier counts as spread if under about half of it lies in a sphere of 15 atoms' volume. So small a cell can't hold a shallow, hydrogen-like state. A state with no unpaired electron is spin-restricted. Each method has its own state of each charge, which is the lowest that it found, except that one with a spread carrier has to be 0.7 eV lower to count, and one with a carrier trapped elsewhere 0.5 eV. Charges that weren't tried can be lower, as the film itself can trap further carriers. A bond is any contact within 0.45 Å of the covalent radii's sum that no third atom bridges at over 80°. Formation energies have the Fermi level at the method's own valence edge, and exchange atoms with graphite and fcc Al. They leave out what the glass itself gained, where undoing the defect shows a gain. If the C held all the change, its formal valence would be the charge plus 3. An atom's spin or share is that in its Voronoi cell.", "charges_tried": ["+1", "0", "−1"], "site": "3 of 6", "place_angstrom": [9.77, 3.57, 4.16], "bonds_of_the_Al_that_was_there_in_r2scan": "O at 1.77, O at 1.82, O at 1.83, O at 1.85 Å", "the_host_cells_atoms_by_number_of_bonds_in_r2scan": {"Al": {"4": 24, "5": 19, "6": 1}, "O": {"2": 4, "3": 59, "4": 3}}, "structure_before_relaxing_made_from_the_r2scan_host": {"lattice_angstrom": [[10.36, -0.039, 0.271], [-0.034, 10.699, -0.003], [0.277, 0.0, 10.578]], "positions_angstrom": {"Al1": [6.64, 3.49, 2.89], "Al2": [4.87, 0.6, 7.61], "Al3": [2.27, 4.06, 1.76], "Al4": [3.29, 3.56, 9.6], "Al5": [0.26, 8.84, 6.88], "Al6": [3.86, 2.22, 3.16], "Al7": [3.17, 7.87, 3.93], "Al8": [5.97, -0.2, 2.23], "Al9": [10.06, 8.43, 10.14], "Al10": [8.07, 2.17, 9.55], "Al11": [4.71, -0.04, 4.65], "Al12": [8.14, 10.13, 8.16], "Al13": [0.46, 6.26, 5.13], "Al14": [3.46, 5.35, 4.43], "Al15": [5.37, 5.02, 0.51], "Al16": [1.55, 4.8, 7.58], "Al17": [7.13, 4.72, 5.48], "Al18": [10.1, 0.79, 10.67], "Al19": [1.89, 7.46, 0.78], "Al20": [8.29, 7.27, 4.02], "Al21": [7.85, 9.95, 4.78], "Al22": [5.95, 6.98, 3.01], "Al23": [2.87, 0.37, 9.79], "Al24": [0.23, 5.87, 2.11], "Al25": [1.54, 1.74, 7.71], "Al26": [4.91, 2.13, 0.48], "Al27": [2.73, 7.64, 8.69], "Al28": [7.89, 6.03, 0.9], "Al29": [6.01, 8.45, 6.64], "Al30": [8.56, 1.35, 2.71], "Al31": [2.48, 9.98, 6.29], "Al32": [5.62, 10.11, 9.77], "Al33": [0.95, 1.42, 2.79], "Al34": [4.57, 7.96, 0.97], "Al35": [2.71, 10.08, 2.18], "Al36": [9.54, 3.67, 7.27], "Al37": [4.51, 5.61, 7.4], "Al38": [10.14, 9.27, 2.44], "Al39": [4.81, 3.06, 5.75], "Al40": [7.15, 7.49, 9.43], "Al41": [9.93, 0.85, 5.75], "Al42": [10.46, 4.06, 10.46], "Al43": [6.22, 3.58, 8.28], "O44": [9.73, 6.1, 3.99], "O45": [8.01, 3.18, 8.09], "O46": [0.76, 10.31, 5.93], "O47": [9.71, 9.16, 8.56], "O48": [5.12, 10.07, 6.33], "O49": [7.03, 6.0, 4.34], "O50": [5.39, 2.39, 2.24], "O51": [5.5, 8.72, 2.36], "O52": [8.98, 8.91, 3.73], "O53": [2.1, 6.56, 4.51], "O54": [1.24, 0.91, 9.28], "O55": [1.8, 3.81, 10.6], "O56": [6.08, 3.57, 4.6], "O57": [1.96, 5.85, 1.54], "O58": [8.75, 4.0, 5.64], "O59": [3.99, 3.88, 0.65], "O60": [2.33, 10.07, 0.54], "O61": [8.89, 0.64, 4.27], "O62": [9.52, 5.29, 1.0], "O63": [4.83, 7.33, 7.3], "O64": [8.72, 0.54, 9.47], "O65": [9.81, 9.76, 0.74], "O66": [3.24, 9.4, 4.8], "O67": [7.5, 0.5, 1.72], "O68": [6.82, 5.84, 10.0], "O69": [4.52, 6.76, 4.11], "O70": [0.61, 4.18, 2.72], "O71": [6.48, 0.24, 8.48], "O72": [6.27, 4.9, 6.99], "O73": [6.35, -0.06, 4.04], "O74": [3.4, 4.04, 3.31], "O75": [10.36, 2.04, 7.15], "O76": [5.26, 6.37, 12.15], "O77": [8.5, 10.51, 6.46], "O78": [2.94, 0.8, 7.09], "O79": [3.82, 1.87, 9.85], "O80": [7.62, 7.09, 2.31], "O81": [2.41, 2.12, 2.14], "O82": [4.13, 1.72, 4.85], "O83": [1.13, 10.33, 2.92], "O84": [2.72, 6.01, 7.96], "O85": [10.08, 7.45, 6.29], "O86": [6.79, 4.61, 1.56], "O87": [3.88, 4.59, 5.97], "O88": [6.04, 8.53, 10.32], "O89": [5.19, 0.34, 0.63], "O90": [4.09, 0.24, 2.92], "O91": [7.08, 8.35, 5.21], "O92": [0.41, 2.14, 4.32], "O93": [2.04, 8.68, 7.39], "O94": [2.98, 8.29, 2.2], "O95": [10.09, 1.34, 1.84], "O96": [8.33, 3.04, 3.17], "O97": [6.45, 2.78, 9.97], "O98": [4.09, 10.17, 8.88], "O99": [7.21, 8.49, 7.98], "O100": [10.36, 4.52, 8.72], "O101": [8.67, 7.4, 10.3], "O102": [3.35, 7.56, -0.3], "O103": [0.7, 4.76, 6.04], "O104": [5.34, 2.32, 7.24], "O105": [2.33, 3.29, 8.04], "O106": [1.25, 7.65, 9.76], "O107": [4.68, 4.48, 8.83], "O108": [9.48, 2.62, 10.47], "O109": [10.73, 7.66, 2.03], "C110": [9.77, 3.57, 4.16]}}, "gap_in_hse06_ev": 5.53, "gap_in_r2scan_ev": 4.41, "levels": [{"charges": "+1/0", "above_valence_edge_in_hse06_ev": 3.56, "below_conduction_edge_in_hse06_ev": 1.97, "above_valence_edge_in_r2scan_ev": 2.45}, {"charges": "0/−1", "above_valence_edge_in_hse06_ev": 2.83, "below_conduction_edge_in_hse06_ev": 2.7, "above_valence_edge_in_r2scan_ev": 2.01}, {"charges": "+1/−1", "above_valence_edge_in_hse06_ev": 3.19, "below_conduction_edge_in_hse06_ev": 2.33, "above_valence_edge_in_r2scan_ev": 2.23}], "vertical_levels": [{"from_charge": "0", "to_charge": "+1", "above_valence_edge_in_hse06_ev": 0.1, "below_conduction_edge_in_hse06_ev": 5.42}, {"from_charge": "0", "to_charge": "−1", "above_valence_edge_in_hse06_ev": 5.48, "below_conduction_edge_in_hse06_ev": 0.04}, {"from_charge": "−1", "to_charge": "0", "above_valence_edge_in_hse06_ev": 0.6, "below_conduction_edge_in_hse06_ev": 4.93}], "u_by_charge_in_hse06_ev": {"0": -0.73}, "states_in_hse06": [{"charge": "+1", "unpaired_electrons": 0, "lowest_of_the_charges_tried_at_fermi_levels": "below 3.19 eV", "formation_energy_in_r2scan_ev": 5.68, "correction_included_in_hse06_ev": 0.05, "bonds_of_the_added_C": "O at 1.22, O at 1.26, O at 1.40 Å", "unpaired_electrons_tried_in_either_method": [0], "starts": {"HSE06": 1, "r²SCAN": 7}, "largest_force_ev_per_angstrom": 0.05, "relaxed_positions_of_atoms_that_moved_over_0.15_angstrom": {"Al3": [2.44, 4.08, 1.67], "Al7": [2.91, 7.72, 3.92], "Al13": [0.05, 5.99, 5.2], "Al14": [3.28, 5.31, 4.51], "Al17": [7.15, 4.93, 5.55], "Al18": [10.01, 0.77, 10.54], "Al30": [8.72, 1.26, 2.74], "Al33": [1.32, 1.0, 1.84], "Al35": [2.79, 9.91, 2.53], "Al39": [4.94, 3.13, 5.76], "O44": [9.61, 6.24, 3.89], "O48": [4.87, 10.02, 6.29], "O49": [6.86, 6.09, 4.32], "O53": [1.87, 6.43, 4.49], "O56": [6.33, 3.56, 4.67], "O57": [1.82, 5.77, 1.59], "O58": [8.81, 4.81, 5.98], "O60": [2.35, 10.61, 0.88], "O66": [3.07, 9.41, 4.55], "O69": [4.34, 6.75, 4.14], "O70": [0.27, 4.12, 2.69], "O71": [6.37, 0.14, 8.4], "O80": [7.48, 7.12, 2.26], "O81": [2.41, 2.28, 2.16], "O92": [0.01, 2.63, 4.25], "O94": [2.86, 8.2, 2.16], "O95": [10.11, 1.37, 1.68], "O96": [8.6, 3.05, 3.18], "O103": [0.82, 4.64, 6.09], "O109": [10.65, 7.63, 1.9], "C110": [9.92, 3.27, 3.62]}}, {"charge": "0", "unpaired_electrons": 1, "carriers": "on or beside the defect", "formation_energy_in_r2scan_ev": 8.12, "bonds_of_the_added_C": "O at 1.23, O at 1.25 Å", "atoms_with_most_spin": [{"atom": "C110", "spin": 0.65}, {"atom": "O92", "spin": 0.12, "from_the_added_atom_angstrom": 1.2, "bonds": "C at 1.23, Al at 2.10 Å"}, {"atom": "O70", "spin": 0.11, "from_the_added_atom_angstrom": 1.2, "bonds": "C at 1.25, Al at 2.01, Al at 2.09 Å"}], "unpaired_electrons_tried_in_either_method": [1], "starts": {"HSE06": 1, "r²SCAN": 17}, "largest_force_ev_per_angstrom": 0.014, "relaxed_positions_of_atoms_that_moved_over_0.15_angstrom": {"Al3": [2.46, 4.11, 1.64], "Al7": [2.93, 7.73, 3.92], "Al13": [0.03, 5.94, 5.21], "Al14": [3.31, 5.32, 4.48], "Al17": [7.15, 4.9, 5.51], "Al33": [1.28, 1.13, 2.09], "Al35": [2.75, 9.94, 2.49], "Al41": [9.88, 0.71, 5.88], "O44": [9.64, 6.2, 3.89], "O48": [4.84, 10.02, 6.32], "O49": [6.9, 6.15, 4.35], "O53": [1.89, 6.42, 4.47], "O58": [8.81, 4.8, 5.99], "O60": [2.26, 10.65, 0.93], "O61": [9.03, 0.7, 4.35], "O66": [3.09, 9.39, 4.59], "O67": [7.66, 0.37, 1.85], "O69": [4.36, 6.76, 4.14], "O71": [6.37, 0.13, 8.4], "O81": [2.57, 2.28, 1.96], "O91": [6.98, 8.46, 5.25], "O92": [0.81, 2.16, 3.86], "O98": [3.98, 10.17, 9.01], "O103": [0.83, 4.6, 6.07], "C110": [10.76, 3.27, 3.95]}}, {"charge": "−1", "unpaired_electrons": 0, "carriers": "on or beside the defect", "lowest_of_the_charges_tried_at_fermi_levels": "above 3.19 eV", "formation_energy_in_r2scan_ev": 10.14, "correction_included_in_hse06_ev": 0.37, "bonds_of_the_added_C": "O at 1.30, O at 1.30, Al at 2.27 Å", "unpaired_electrons_tried_in_either_method": [0, 2], "starts": {"HSE06": 1, "r²SCAN": 20}, "largest_force_ev_per_angstrom": 0.009, "relaxed_positions_of_atoms_that_moved_over_0.15_angstrom": {"Al3": [2.4, 4.11, 1.66], "Al5": [0.26, 8.55, 6.82], "Al7": [2.98, 7.76, 3.97], "Al13": [0.04, 5.65, 5.08], "Al16": [1.56, 4.79, 7.76], "Al33": [1.0, 1.47, 2.66], "Al41": [9.85, 0.7, 5.96], "O44": [9.64, 6.22, 3.83], "O46": [0.67, 10.14, 5.94], "O49": [6.93, 6.11, 4.34], "O53": [1.95, 6.4, 4.46], "O58": [8.79, 4.65, 5.97], "O61": [9.1, 0.74, 4.36], "O67": [7.64, 0.35, 1.86], "O70": [0.66, 4.11, 2.56], "O85": [10.12, 7.14, 6.27], "O92": [0.7, 2.57, 4.08], "O103": [0.8, 4.57, 6.28], "C110": [10.84, 3.78, 4.09]}}]}